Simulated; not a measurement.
{"formula": "Tl2MnGeSe4", "space_group": "I-42m", "property": "electric field gradients and quadrupole couplings", "method": {"name": "r²SCAN+rVV10", "program": "dft", "known_error": "In our tests on 74 crystals, none a known magnet or with a U, 83 quadrupole couplings lay typically 10% from the measured ones, but small ones can be far off, and in four salts with nearly degenerate d orbitals Fe's Mössbauer splittings were mostly 1.6 to 3 times too large."}, "notes": ["The gradients are for atoms at rest. Vzz is the tensor's principal value of largest size. A coupling is the size of eQVzz/h, for the isotope's tabulated quadrupole moment Q (Stone, IAEA, INDC(NDS)-0833, 2021).", "Spin–orbit coupling is left out, which can move the gradients at and beside Tl. In our tests it moved some heavy elements' by next to nothing, and Bi's in Bi₂Se₃ by over half.", "We haven't compared a gradient at Tl with measurement, so the known error doesn't cover it.", "The gradients are those of the magnetic state, whose order, uneven filling of the orbitals or slight distortion can give a site a gradient or an asymmetry that the structure's symmetry forbids. Where it makes a site's atoms differ, the largest is given. An NQR line leaves out the hyperfine field of that order, which would split it.", "The remaining notes are on the crystal's structure and ground state.", "Without a U, the gap in r²SCAN+rVV10 of a compound with moments on an open d shell can be several times too narrow.", "With spin–orbit coupling a gap in r²SCAN+rVV10 is usually too narrow, so it needn't be nearer the real one than the gap without.", "r²SCAN+rVV10 can choose the wrong magnetic order, or give one to a crystal that really has none."], "caution": "The crystal's structure or ground state is in some doubt; see the notes after the results.", "structure": {"cell": {"a": 8.008, "c": 6.549}, "sites": [["Tl", "4c", 0, 0.5, 0], ["Mn", "2a", 0, 0, 0], ["Ge", "2b", 0, 0, 0.5], ["Se", "8i", 0.1635, 0.1635, 0.2713]], "relaxed_in": "r²SCAN+rVV10", "starting_structure": "a calculated one, made by putting other elements into a structure from the Materials Project or the Crystallography Open Database and relaxing it with the learned potential PET-OMat"}, "values": {"sites": {"Tl": {"Vzz_1e21_V_per_m2": -5.4, "asymmetry": 0.1}, "Mn": {"Vzz_1e21_V_per_m2": -2.73, "asymmetry": 0.0, "Vzz_axis": "along c", "isotope": "55Mn", "quadrupole_coupling_size_MHz": 21.8, "highest_NQR_line_MHz": 6.53}, "Ge": {"Vzz_1e21_V_per_m2": -0.36, "asymmetry": 0.0, "isotope": "73Ge", "quadrupole_coupling_size_MHz": 1.71, "highest_NQR_line_MHz": 0.285}, "Se": {"Vzz_1e21_V_per_m2": 29.4, "asymmetry": 0.07}}}, "ground_state": {"method": "r²SCAN+rVV10", "program": "dft", "energy_above_hull_meV_per_atom": 0, "magnetic_order": "antiferromagnetic"}, "notes_on_the_results": {"notes": ["By Löwdin's projections, Mn's d orbitals hold 5.35 electrons, and dxy + dx²−y² − (dxz + dyz)/2 − dz² is −0.04, with z along the axis of Vzz. These counts move charge from anions to cations, so they compare only between sites with like neighbours, and to about 0.03 electron. A positive imbalance makes Vzz more positive, but uneven p orbitals, which aren't counted, often outweigh it.", "The remaining notes are on the crystal's structure and ground state.", "In its magnetic order, a distortion shifts atoms by up to 0.01 Å, which is averaged out in the structure that is given."]}, "run_times": {"this_property": ["r²SCAN+rVV10 single point with electric field gradients (16 atoms, 108 k-points, spin-polarised): 48 s on 16 vCPUs (Intel Xeon).", "r²SCAN+rVV10 single point (16 atoms, 108 k-points, spin-polarised): 67 s on 16 vCPUs (Intel Xeon).", "Together these used 31 vCPU-minutes."]}}